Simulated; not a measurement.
{"formula": "Ga3PSe3", "space_group": "Pmn2_1", "property": "infrared spectrum", "method": {"name": "r²SCAN, from the harmonic vibrations at Γ and the Born charges", "program": "dft", "known_error": "In our tests of r²SCAN on 200 measured infrared and Raman lines of 41 crystals, half of the frequencies were within 1.6% and nine in ten within 7%, soft ones worst, but no intensity was compared with a measurement."}, "notes": ["By symmetry, the optical modes are 7A2, seen in Raman spectra alone; and 13A1 + 6B1 + 13B2, seen in both Raman and infrared spectra.", "Only a few kinds of bond are examined in naming a mode's motion, so it may also stretch others.", "The lines are at their harmonic, transverse frequencies. Stability away from Γ wasn't calculated. Intensities are areas, averaged over directions and for a mole of the formula as it's written. A relative one has the largest as 100, and is null where symmetry forbids the line. Brackets give the direction of the field that is absorbed. Only the main shares of the kinetic energy are given.", "The remaining notes are on the crystal's structure and ground state.", "The gap in r²SCAN is typically 20 to 30% too narrow, by our tests."], "caution": "Some of these results are doubtful; see the notes after them.", "structure": {"cell": {"a": 3.86, "b": 15.504, "c": 5.553}, "sites": [["Ga", "2a", 0, 0.0587, 0], ["Ga", "2a", 0, 0.5683, 0.0077], ["Ga", "2a", 0, 0.8108, 0.0114], ["P", "2a", 0, 0.9368, 0.2537], ["Se", "2a", 0, 0.1916, 0.2349], ["Se", "2a", 0, 0.4329, 0.2329], ["Se", "2a", 0, 0.6889, 0.2604]], "relaxed_in": "r²SCAN", "starting_structure": "a calculated one, made by putting other elements into a structure from the Materials Project or the Crystallography Open Database and relaxing it with the learned potential PET-OMat"}, "values": {"infrared_active_lines": 32, "strongest_line_cm-1": 279, "its_intensity_km_per_mol": 267, "total_intensity_km_per_mol": 1637, "highest_polar_longitudinal_frequency_cm-1": 390, "lines": [{"frequency_cm-1": 29, "symmetry": "B1 (∥ a)", "relative_intensity": 0, "raman_active": true, "kinetic_energy": "Ga 51%, Se 43%"}, {"frequency_cm-1": 42, "symmetry": "A1 (∥ c)", "relative_intensity": 0, "raman_active": true, "kinetic_energy": "Se 49%, Ga 46%"}, {"frequency_cm-1": 43, "symmetry": "A2", "relative_intensity": null, "raman_active": true, "kinetic_energy": "Se 91%"}, {"frequency_cm-1": 51, "symmetry": "B1 (∥ a)", "relative_intensity": 5, "raman_active": true, "kinetic_energy": "Se 90%"}, {"frequency_cm-1": 58, "symmetry": "A2", "relative_intensity": null, "raman_active": true, "kinetic_energy": "Se 53%, Ga 45%"}, {"frequency_cm-1": 68, "symmetry": "B2 (∥ b)", "relative_intensity": 0, "raman_active": true, "kinetic_energy": "Se 58%, Ga 40%"}, {"frequency_cm-1": 78, "symmetry": "B2 (∥ b)", "relative_intensity": 0, "raman_active": true, "kinetic_energy": "Se 58%, Ga 37%"}, {"frequency_cm-1": 79, "symmetry": "A2", "relative_intensity": null, "raman_active": true, "kinetic_energy": "Ga 62%, Se 38%"}, {"frequency_cm-1": 86, "symmetry": "A1 (∥ c)", "relative_intensity": 0, "raman_active": true, "kinetic_energy": "Ga 54%, Se 42%"}, {"frequency_cm-1": 89, "symmetry": "B1 (∥ a)", "relative_intensity": 0, "raman_active": true, "kinetic_energy": "Ga 71%, Se 16%"}, {"frequency_cm-1": 100, "symmetry": "A1 (∥ c)", "relative_intensity": 0, "raman_active": true, "kinetic_energy": "Se 66%, Ga 33%"}, {"frequency_cm-1": 104, "symmetry": "A2", "relative_intensity": null, "raman_active": true, "kinetic_energy": "Ga 80%, P 18%"}, {"frequency_cm-1": 106, "symmetry": "B2 (∥ b)", "relative_intensity": 0, "raman_active": true, "kinetic_energy": "Se 68%, Ga 32%"}, {"frequency_cm-1": 117, "symmetry": "A1 (∥ c)", "relative_intensity": 8, "raman_active": true, "kinetic_energy": "Ga 56%, Se 37%"}, {"frequency_cm-1": 127, "symmetry": "A1 (∥ c)", "relative_intensity": 1, "raman_active": true, "kinetic_energy": "Ga 58%, Se 34%"}, {"frequency_cm-1": 130, "symmetry": "B2 (∥ b)", "relative_intensity": 2, "raman_active": true, "kinetic_energy": "Ga 57%, Se 40%"}, {"frequency_cm-1": 143, "symmetry": "A1 (∥ c)", "relative_intensity": 0, "raman_active": true, "kinetic_energy": "Se 89%"}, {"frequency_cm-1": 169, "symmetry": "B2 (∥ b)", "relative_intensity": 3, "raman_active": true, "kinetic_energy": "Se 55%, Ga 34%"}, {"frequency_cm-1": 201, "symmetry": "B2 (∥ b)", "relative_intensity": 0, "raman_active": true, "kinetic_energy": "Se 93%", "motion": "stretches Ga–Se"}, {"frequency_cm-1": 202, "symmetry": "B1 (∥ a)", "relative_intensity": 82, "raman_active": true, "kinetic_energy": "Se 54%, Ga 46%", "motion": "stretches Ga–Se"}, {"frequency_cm-1": 202, "symmetry": "A2", "relative_intensity": null, "raman_active": true, "kinetic_energy": "Se 54%, Ga 46%", "motion": "stretches Ga–Se"}, {"frequency_cm-1": 206, "symmetry": "A1 (∥ c)", "relative_intensity": 8, "raman_active": true, "kinetic_energy": "Se 50%, Ga 42%", "motion": "stretches Ga–Se"}, {"frequency_cm-1": 207, "symmetry": "B1 (∥ a)", "relative_intensity": 50, "raman_active": true, "kinetic_energy": "Ga 53%, Se 47%", "motion": "stretches Ga–Se"}, {"frequency_cm-1": 207, "symmetry": "A2", "relative_intensity": null, "raman_active": true, "kinetic_energy": "Se 62%, Ga 38%", "motion": "stretches Ga–Se"}, {"frequency_cm-1": 229, "symmetry": "B2 (∥ b)", "relative_intensity": 36, "raman_active": true, "kinetic_energy": "Se 54%, Ga 44%", "motion": "stretches Ga–Se"}, {"frequency_cm-1": 233, "symmetry": "A1 (∥ c)", "relative_intensity": 33, "raman_active": true, "kinetic_energy": "Se 56%, Ga 44%", "motion": "stretches Ga–Se"}, {"frequency_cm-1": 235, "symmetry": "B2 (∥ b)", "relative_intensity": 3, "raman_active": true, "kinetic_energy": "Ga 82%, Se 18%"}, {"frequency_cm-1": 241, "symmetry": "A1 (∥ c)", "relative_intensity": 14, "raman_active": true, "kinetic_energy": "Ga 53%, Se 47%", "motion": "stretches Ga–Se"}, {"frequency_cm-1": 247, "symmetry": "B2 (∥ b)", "relative_intensity": 6, "raman_active": true, "kinetic_energy": "Ga 70%, Se 29%", "motion": "stretches Ga–Se"}, {"frequency_cm-1": 278, "symmetry": "A1 (∥ c)", "relative_intensity": 36, "raman_active": true, "kinetic_energy": "Ga 66%, Se 33%", "motion": "stretches Ga–Se"}, {"frequency_cm-1": 279, "symmetry": "B2 (∥ b)", "relative_intensity": 100, "raman_active": true, "kinetic_energy": "Ga 53%, Se 45%", "motion": "stretches Ga–Se"}, {"frequency_cm-1": 289, "symmetry": "B2 (∥ b)", "relative_intensity": 16, "raman_active": true, "kinetic_energy": "Ga 67%, Se 32%", "motion": "stretches Ga–Se"}, {"frequency_cm-1": 298, "symmetry": "A1 (∥ c)", "relative_intensity": 0, "raman_active": true, "kinetic_energy": "Ga 52%, Se 47%", "motion": "stretches Ga–Se"}, {"frequency_cm-1": 347, "symmetry": "A1 (∥ c)", "relative_intensity": 57, "raman_active": true, "kinetic_energy": "P 79%, Ga 20%", "motion": "stretches Ga–P"}, {"frequency_cm-1": 354, "symmetry": "A2", "relative_intensity": null, "raman_active": true, "kinetic_energy": "P 79%, Ga 21%", "motion": "stretches Ga–P"}, {"frequency_cm-1": 354, "symmetry": "B2 (∥ b)", "relative_intensity": 8, "raman_active": true, "kinetic_energy": "P 89%", "motion": "stretches Ga–P"}, {"frequency_cm-1": 356, "symmetry": "B1 (∥ a)", "relative_intensity": 78, "raman_active": true, "kinetic_energy": "P 73%, Ga 27%", "motion": "stretches Ga–P"}, {"frequency_cm-1": 376, "symmetry": "A1 (∥ c)", "relative_intensity": 26, "raman_active": true, "kinetic_energy": "P 80%, Ga 20%", "motion": "stretches Ga–P"}, {"frequency_cm-1": 384, "symmetry": "B2 (∥ b)", "relative_intensity": 36, "raman_active": true, "kinetic_energy": "P 78%, Ga 22%", "motion": "stretches Ga–P"}]}, "ground_state": {"method": "r²SCAN", "program": "dft", "energy_above_hull_meV_per_atom": 6, "magnetic_order": "none"}, "notes_on_the_results": {"notes": ["The second strongest line, at 202 cm⁻¹, is 82% as strong as the strongest, so a small error could make them change places.", "The Born charges, as means over directions and each element's atoms, are 2.49 for Ga, −1.99 for P and −1.83 for Se. A line's dipole needn't follow from the mean Born charges, since their principal values run from 1.93 to 3.01 for Ga and from −2.84 to −0.82 for Se."]}, "run_times": {"this_property": ["r²SCAN DFPT Γ-point phonons, permittivity and Born charges with their ground state (14 atoms, 70 k-points, 240-point k-mesh for the density and further k-points of its own for the field's response): 3.3 min on 16 vCPUs (AMD EPYC)."]}}